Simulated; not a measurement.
{"formula": "La6IrO12", "space_group": "R-3", "property": "dielectric response", "method": {"name": "r²SCAN finite displacements for the vibrations and the Born charges, by forces and Berry phases, and HSE06 perturbation theory for the electronic permittivity, at 0 K, in its magnetic order", "program": "dft", "known_error": "In our tests of this method on magnetic insulators in which HSE06 gave a value, most of them with a U, the electronic permittivity was typically 5% from the measured one (12 crystals, whose mean errors reached 10%), and the static one typically 7% (15, many measured at room temperature, whose mean errors reached 21%), but no tested crystal had a moment on a 4d or 5d metal."}, "notes": ["Perturbation theory here doesn't take r²SCAN with spin, so the electronic permittivity is HSE06's, on the same structure.", "The indices and the reflectance, at normal incidence, hold well below the gap and above the vibrations, and the polarisability is by Clausius and Mossotti's relation. A single permittivity is a mean over directions, and the single index and the reflectance follow from the mean electronic permittivity. The principal indices are listed lowest first, and the birefringence is their spread.", "Tensors have x along a and y in the plane of a and b, and a Born tensor is that of the atom at its site's listed position, with a row for each direction of the field. An element's sites are numbered in the structure's order.", "The listed frequencies are harmonic, at Γ and transverse, with each degenerate set given once. Stability away from Γ wasn't calculated.", "The values leave out spin–orbit coupling.", "The remaining notes are on the crystal's structure and ground state.", "With spin–orbit coupling a gap in r²SCAN is usually too narrow, so it needn't be nearer the real one than the gap without.", "The magnetic orders were compared without spin–orbit coupling, which is strong on Ir, and can change which is lowest.", "r²SCAN can choose the wrong magnetic order, or give one to a crystal that really has none."], "caution": "Some of these results are doubtful; see the notes after them.", "values": {"static_permittivity": 22.1, "electronic_permittivity": 4.61, "ionic_permittivity": 17.5, "refractive_index": 2.15, "principal_refractive_indices": [2.095, 2.174, 2.174], "birefringence": 0.079, "reflectance_below_the_gap": 0.133, "electronic_polarisability_Å3_per_formula_unit": 39.7, "static_permittivity_tensor": [[23.5, 0, 0], [0, 23.5, 0], [0, 0, 19.3]], "electronic_permittivity_tensor": [[4.72, 0, 0], [0, 4.72, 0], [0, 0, 4.39]], "born_charges_e": [{"site": "La", "mean": 4.29, "tensor": [[4.54, 0.27, -0.38], [0.26, 4.1, -0.29], [-0.47, 0.2, 4.22]]}, {"site": "Ir", "mean": 6.82, "tensor": [[7.42, -0.21, 0], [0.21, 7.42, 0], [0, 0, 5.63]]}, {"site": "O1", "mean": -2.84, "tensor": [[-3.12, -0.2, -0.14], [-0.18, -2.78, 0.07], [-0.08, -0.07, -2.63]]}, {"site": "O2", "mean": -2.58, "tensor": [[-1.82, 0.7, -0.35], [0.62, -3.39, 1.15], [-0.41, 1.24, -2.53]]}], "infrared_active_frequencies_cm-1": [96, 110, 122, 130, 172, 189, 246, 269, 290, 297, 316, 340, 360, 363, 406, 484, 525, 527], "permittivity_that_each_adds": [0.06, 1.3, 4.1, 1.27, 0.44, 0.02, 0.26, 2.79, 2.28, 0.19, 3.24, 0.06, 0.26, 0.14, 0.33, 0.34, 0.12, 0.31], "other_optical_frequencies_cm-1": [84, 107, 118, 126, 167, 175, 198, 214, 284, 286, 308, 348, 365, 369, 439, 484, 566, 674], "highest_polar_longitudinal_frequency_cm-1": 639}, "structure": {"cell": {"a": 10.309, "c": 9.925}, "sites": [["La", "18f", 0.0478, 0.2556, 0.6489], ["Ir", "3a", 0, 0, 0], ["O", "18f", 0.0375, 0.2279, 0.405], ["O", "18f", 0.042, 0.1771, 0.8941]], "relaxed_in": "r²SCAN", "starting_structure": "a calculated one from the Alexandria database"}, "ground_state": {"method": "r²SCAN", "program": "dft", "energy_above_hull_meV_per_atom": 0, "magnetic_order": "antiferromagnetic"}, "notes_on_the_results": {"notes": ["Of the 17.5 that the ions add to the mean permittivity, 4.10 comes from the vibration at 122 cm⁻¹ (kinetic energy 56% La, 23% Ir and 21% O), 3.24 from that at 316 cm⁻¹ (88% O) and 2.79 from that at 269 cm⁻¹ (88% O). The lowest vibration that adds 0.1 or more is at 110 cm⁻¹ (64% La, 26% Ir and 10% O), and adds 1.30. The polar vibrations' mean frequency, weighted by what each adds and taken over inverse squares, is 172 cm⁻¹.", "The lowest optical vibration's kinetic energy is 95% La, and the highest one's 100% O.", "Where the gap without exact exchange is narrow or closed, as it is here, HSE06's electronic permittivity can be far off.", "The structure's symmetry forbids piezoelectricity.", "For comparison, the crystal was relaxed again and calculated wholly in PBEsol, with a U of 2.5 eV on Ir. Its volume there is 2.5% smaller. That gives a mean electronic permittivity of 5.94 and a static one of 22.5, with the lowest vibration at 85 cm⁻¹. That relaxation, and any run in PBEsol with phonons or Berry phases, count in this record's times, but not in its values.", "The remaining notes are on the crystal's structure and ground state.", "The ground state's band edges weren't searched for again with spin–orbit coupling, so its gap with that may be too wide.", "Without a U, the gap in r²SCAN of a compound with moments on an open d shell can be several times too narrow."]}, "run_times": {"this_property": ["r²SCAN finite-difference Γ-point phonons with their ground state (38 atoms, 50 k-points, spin-polarised): 46 min on 16 vCPUs (AMD EPYC).", "r²SCAN single point with Berry-phase polarisation, 20 runs (38 atoms, 5×5×5 k-mesh, spin-polarised): 4.0 to 13 min each on 16 vCPUs (AMD EPYC), summing to 3.7 h.", "HSE06 single point (38 atoms, 3×3×3 k-mesh, spin-polarised): 10 min on 16 vCPUs (AMD EPYC).", "HSE06 DFPT permittivity and Born charges with their ground state (38 atoms, 3×3×3 k-mesh, spin-polarised): 8.2 h on 32 vCPUs (AMD EPYC).", "PBEsol+U single point, 2 runs (38 atoms, spin-polarised): 8 s (3×3×3 k-mesh) and 20 s (81 k-points) on 16 vCPUs (AMD EPYC).", "PBEsol+U relaxation (38 atoms, 3×3×3 k-mesh, spin-polarised, 6 steps): 50 s on 16 vCPUs (AMD EPYC).", "PBEsol+U single point with band energies, 2 runs (38 atoms, 81 k-points, spin-polarised): 29 s (bands at 29 k-points) and 52 s (bands at 28 k-points) on 16 vCPUs (AMD EPYC).", "PBEsol+U DFPT Γ-point phonons, permittivity and Born charges with their ground state (38 atoms, 50 k-points, 72-point k-mesh for the field's response in a reduced basis, spin-polarised): 86 min on 32 vCPUs (Intel Xeon).", "Together these used 383 vCPU-hours."]}}